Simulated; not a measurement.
{"formula": "Y4N3S", "space_group": "R-3m", "property": "relaxed structure and formation energy", "method": {"name": "r²SCAN", "program": "dft", "known_error": "On compounds other than oxides and halides in our tests, it missed measured formation enthalpies by 0.06 eV per atom and volumes by 1.6% on average. Its competing phases and elements may have used any of our builds. Put on one zero, their energies agreed within 0.13 meV per atom in nine of ten, but about one magnetic run in fifty ended in another state."}, "notes": ["A learned potential took the relaxation's first steps, and DFT finished it. No distortion of lower symmetry was looked for, except any that an order of spins or orbitals brings, so the crystal may be unstable against one.", "The hull is built from a list of measured and predicted phases of these elements, in the same method. Most of those were relaxed by a learned potential and then loosely by DFT, which in a few left the potential's cell as it was.", "In our tests the cohesive energies of 22 transition metals missed by 0.4 eV per atom on average, and a compound carries its elements' errors in proportion.", "The states at the Fermi level are averaged over about 0.1 eV.", "A label such as Y1 counts that element's sites, in the structure's order.", "The formation energy is relative to hcp Y (ferromagnetic in r²SCAN, unlike the real metal; the moments lower that metal by about 40 meV per Y atom), N₂ molecules and orthorhombic S₈.", "Our list of phases has no other structure of this formula, so none was compared."], "values": {"formation_energy_eV_per_atom": -2.036, "energy_above_hull_meV_per_atom": 1, "cohesive_energy_eV_per_atom": 6.26, "band_gap_eV": 0.0, "states_at_fermi_level_per_eV_per_atom": 0.17, "unenhanced_sommerfeld_coefficient_mJ_per_K2_per_mol_of_atoms": 0.4, "density_g_per_cm3": 5.52, "volume_Å3_per_atom": 16.16, "magnetic_order": "none", "dimensions_of_bonding": 3, "is_polar": false, "nearest_neighbours_Å": {"Y–N": 2.37, "Y–S": 2.78}, "neighbours": {"Y1": "3 N at 2.37 Å, 3 S at 2.78 Å and 9 Y (3 at 3.41 and 6 at 3.54 Å) [YN₃S₃ octahedron, angles 79 to 97°]", "Y2": "6 N (3 at 2.45 and 3 at 2.55 Å) and 12 Y (3 at 3.39, 3 at 3.41 and 6 at 3.54 Å) [YN₆ octahedron]", "N1": "6 Y at 2.45 Å", "N2": "6 Y (3 at 2.37 and 3 at 2.55 Å)", "S": "6 Y at 2.78 Å"}, "lowest_mixture_of_other_formulas": [{"formula": "Y3N2S", "space_group": "P-3m1", "share_of_atoms": 0.75, "formation_energy_eV_per_atom": -2.062, "structure_is_from": "OQMD"}, {"formula": "YN", "space_group": "Fm-3m", "share_of_atoms": 0.25, "formation_energy_eV_per_atom": -1.959, "structure_is_from": "the Materials Project"}], "energy_above_that_mixture_meV_per_atom": 1}, "structure": {"cell": {"a": 3.54, "c": 35.736}, "sites": [["Y", "6c", 0, 0, 0.1141], ["Y", "6c", 0, 0, 0.3712], ["N", "3a", 0, 0, 0], ["N", "6c", 0, 0, 0.2529], ["S", "3b", 0, 0, 0.5]], "relaxed_in": "r²SCAN", "before_relaxation": {"source": "a calculated one from the Alexandria database", "space_group": "R-3m", "cell": {"a": 3.555, "c": 35.91}, "sites": [["Y", "6c", 0, 0, 0.1142], ["Y", "6c", 0, 0, 0.3712], ["N", "3a", 0, 0, 0], ["N", "6c", 0, 0, 0.2529], ["S", "3b", 0, 0, 0.5]]}}, "notes_on_the_results": {"notes": ["Through its 3 N and 3 S, Y1 shares edges with 12 Y, and corners with 6 Y (Y–N/S–Y 174 to 180°). Through its 6 N, Y2 shares edges with 12 Y, and corners with 6 Y (Y–N–Y 174 to 180°).", "The relaxed crystal is itself among the listed phases, one from Alexandria.", "No lower state came from starting with parallel spins."]}, "run_times": {"relaxation_and_ground_state": ["The learned potential PET-MAD, first guess at the structure, which DFT may not use (8 atoms): 15 s on 4 vCPUs (AMD EPYC).", "r²SCAN single point, 5 runs (8 atoms): from 5 s (256 k-points, spin-polarised, light settings) to 10 s (784 k-points) on 4 vCPUs, summing to 34 s.", "r²SCAN relaxation (8 atoms, 432 k-points, 5 steps): 7 s on 4 vCPUs (Intel Xeon 6975P-C).", "r²SCAN single point with band energies (8 atoms, 432 k-points, bands at 208 k-points): 16 s on 4 vCPUs (Intel Xeon 6975P-C).", "Together these used 4.8 vCPU-minutes."]}}